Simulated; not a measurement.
{"formula": "Sc5Mg2Pd2Ag", "space_group": "P4/mbm", "property": "relaxed structure and formation energy", "method": {"name": "r²SCAN", "program": "dft", "known_error": "On alloys and other crystals with few anions or none in our tests, it missed measured formation enthalpies by 0.05 eV per atom and volumes by 1.5% on average. Its competing phases and elements may have used any of our builds. Put on one zero, their energies agreed within 0.13 meV per atom in nine of ten, but about one magnetic run in fifty ended in another state."}, "notes": ["A learned potential took the relaxation's first steps, and DFT finished it. No distortion of lower symmetry was looked for, except any that an order of spins or orbitals brings, so the crystal may be unstable against one.", "The hull is built from a list of measured and predicted phases of these elements, in the same method. Most of those were relaxed by a learned potential and then loosely by DFT, which in a few left the potential's cell as it was.", "In our tests the cohesive energies of 22 transition metals missed by 0.4 eV per atom on average, and a compound carries its elements' errors in proportion.", "The states at the Fermi level are averaged over about 0.1 eV.", "A label such as Sc1 counts that element's sites, in the structure's order.", "The formation energy is relative to hcp Sc (ferromagnetic in r²SCAN, unlike the real metal; the moments lower that metal by about 40 meV per Sc atom), hcp Mg, fcc Pd (ferromagnetic in r²SCAN, unlike the real metal; the moments lower that metal by about 10 meV per Pd atom) and fcc Ag.", "Our list of phases has no other structure of this formula, so none was compared."], "values": {"formation_energy_eV_per_atom": -0.419, "energy_above_hull_meV_per_atom": 43, "cohesive_energy_eV_per_atom": 3.88, "band_gap_eV": 0.0, "states_at_fermi_level_per_eV_per_atom": 0.62, "unenhanced_sommerfeld_coefficient_mJ_per_K2_per_mol_of_atoms": 1.45, "density_g_per_cm3": 4.56, "volume_Å3_per_atom": 21.63, "magnetic_order": "none", "dimensions_of_bonding": 3, "is_polar": false, "nearest_neighbours_Å": {"Sc–Pd": 2.66, "Sc–Ag": 2.92, "Mg–Pd": 3.09}, "neighbours": {"Sc1": "4 Pd at 2.70 Å, 4 Mg at 3.26 Å and 6 Sc (2 at 3.41 and 4 at 3.48 Å)", "Sc2": "2 Pd at 2.66 Å, 2 Ag at 2.92 Å, 5 Sc (2 at 3.35, 2 at 3.41 and 1 at 3.48 Å) and 4 Mg (2 at 3.36 and 2 at 3.53 Å)", "Mg": "3 Pd (1 at 3.09 and 2 at 3.48 Å), 10 Sc (2 at 3.26, 4 at 3.36 and 4 at 3.53 Å) and 2 Mg at 3.41 Å", "Pd": "6 Sc (4 at 2.66 and 2 at 2.70 Å), 3 Mg (1 at 3.09 and 2 at 3.48 Å) and 2 Pd at 3.41 Å", "Ag": "8 Sc at 2.92 Å [cube]"}, "shortest_distances_of_other_pairs_Å": {"Ag–Ag": 3.41}, "lowest_mixture_of_other_formulas": [{"formula": "Sc5Mg4Pd2", "space_group": "Pbam", "share_of_atoms": 0.423, "formation_energy_eV_per_atom": -0.387, "structure_is_by_analogy": true}, {"formula": "Sc2Pd", "space_group": "Fd-3m", "share_of_atoms": 0.346, "formation_energy_eV_per_atom": -0.662, "structure_is_from": "the Materials Project"}, {"formula": "ScMgAg2", "space_group": "Fm-3m", "share_of_atoms": 0.185, "formation_energy_eV_per_atom": -0.263, "structure_is_from": "the Materials Project"}, {"formula": "Sc4PdAg", "space_group": "F-43m", "share_of_atoms": 0.046, "formation_energy_eV_per_atom": -0.436, "structure_is_from": "Alexandria"}], "energy_above_that_mixture_meV_per_atom": 43}, "structure": {"cell": {"a": 11.257, "c": 3.413}, "sites": [["Sc", "2c", 0, 0.5, 0.5], ["Sc", "8j", 0.0694, 0.1988, 0.5], ["Mg", "4g", 0.1743, 0.6743, 0], ["Pd", "4g", 0.3686, 0.8686, 0], ["Ag", "2a", 0, 0, 0]], "relaxed_in": "r²SCAN", "before_relaxation": {"source": "a calculated one from the Alexandria database", "space_group": "P4/mbm", "cell": {"a": 11.216, "c": 3.473}, "sites": [["Sc", "2c", 0, 0.5, 0.5], ["Sc", "8j", 0.0711, 0.1984, 0.5], ["Mg", "4g", 0.1731, 0.6731, 0], ["Pd", "4g", 0.368, 0.868, 0], ["Ag", "2a", 0, 0, 0]]}}, "notes_on_the_results": {"notes": ["No lower state came from starting with parallel or opposed spins."]}, "run_times": {"relaxation_and_ground_state": ["The learned potential PET-MAD, first guess at the structure, which DFT may not use (20 atoms): 14 s on 4 vCPUs (AMD EPYC).", "r²SCAN single point, 3 runs (20 atoms): from 30 s (80 k-points, light settings) to 52 s (20 k-points, spin-polarised) on 4 vCPUs (Intel Xeon), summing to 2.0 min.", "r²SCAN single point, 9 runs: from 8 s (20 atoms, 224 k-points) to 53 s (40 atoms, 54 k-points, spin-polarised, light settings) on 16 vCPUs, summing to 3.6 min.", "r²SCAN relaxation, 2 runs (20 atoms): 27 s (224 k-points, 4 steps) and 29 s (108 k-points, 5 steps) on 16 vCPUs (Intel Xeon).", "r²SCAN single point with band energies (20 atoms, 108 k-points, bands at 84 k-points): 39 s on 16 vCPUs (Intel Xeon).", "Together these used 92 vCPU-minutes."]}}